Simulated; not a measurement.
{"formula": "Sr2Ag(PO4)2", "space_group": "C2/m", "property": "lattice thermal conductivity", "of": {"temperature_K": 600}, "method": {"name": "the phonons' Boltzmann equation with three-phonon, four-phonon and isotope scattering but none by spins, and wave-like tunnelling between branches, on forces from r²SCAN", "program": "The DFT code, phono3py 4.13 and FourPhonon 1.3, with our own scripts for the force constants", "known_error": "In our test of r²SCAN near 300 K on 7 crystals with such strongly damped phonons, it was typically a factor of 1.4 from the measured value, and mostly too low. None of those was a metal or a magnet, or held hydrogen."}, "notes": ["The crystal is taken as perfectly ordered, and any mixing of its elements on one kind of site, as in a solid solution, would usually lower the conductivity, and greatly if their masses differ widely.", "The conductivity is a mean over directions, for the perfect lattice as it is at 0 K, whether or not that survives to this temperature.", "The force constants were fitted to the forces in 54 randomly displaced supercells, with Born charges found by perturbation theory with PBEsol+U, on the crystal as relaxed in that, with a U of 5 eV on Ag.", "The strongest bonds set the cubic forces' share, which says little of a loosely held atom.", "The carriers' medians are weighted by the heat that each mode carries, and that of the free path needn't be the product of the other two. These medians follow whichever modes still carry the heat, so more scattering can raise them.", "Branches are counted from the lowest at each wavevector.", "The phonons' mesh has 630 wavevectors, and a listed mode's share of the heat is that of all its equivalent wavevectors together. The modes nearest Γ also stand for the longer waves that the mesh misses, so their shares, and those of the lowest frequencies, depend on the mesh. The four-phonon rates are sampled at random, so the lifetime and share of a mode that is scattered mostly that way can be far off.", "Tunnelling between branches is in the conductivity, and is left out of the shares of the heat and of the medians.", "An element's sites are numbered in the order in which the structure lists them.", "The heat capacity and the diffusivity too are the vibrations' alone.", "Wavevectors q are in the reciprocal axes of the conventional cell.", "The remaining notes are on the crystal's structure and ground state.", "r²SCAN can choose the wrong magnetic order, or give one to a crystal that really has none."], "caution": "Some of these results are doubtful; see the notes after them.", "structure": {"cell": {"a": 11.746, "b": 5.24, "c": 6.52, "beta": 105.82}, "sites": [["Ag", "2a", 0, 0, 0], ["Sr", "4i", 0.33, 0, 0.2847], ["P", "4i", 0.3509, 0, 0.7846], ["O", "4i", 0.2286, 0, 0.6227], ["O", "4i", 0.4498, 0, 0.6754], ["O", "8j", 0.1424, 0.2636, 0.0667]], "relaxed_in": "r²SCAN", "starting_structure": "a calculated one, made by putting other elements into a structure from the Materials Project or the Crystallography Open Database and relaxing it with the learned potential PET-OMat"}, "values": {"conductivity_W_per_m_K": 1.3, "conductivity_by_axis_W_per_m_K": {"a": 1.4, "b": 1.4, "c": 1.1}, "principal_conductivities_W_per_m_K": [1.1, 1.4, 1.4], "isotopically_pure_conductivity_W_per_m_K": 1.3, "conductivity_in_100_nm_grains_W_per_m_K": 1.2, "conductivity_by_axis_within_one_100_nm_grain_W_per_m_K": {"a": 1.2, "b": 1.3, "c": 0.99}, "frequency_below_which_heat_is_carried_in_100_nm_grains_cm-1": {"50%": 60, "90%": 262}, "percent_of_heat_by_the_lowest_three_branches_in_100_nm_grains": 66, "lattice_thermal_diffusivity_mm2_per_s": 0.52, "isochoric_heat_capacity_MJ_per_m3_K": 2.47, "heat_carriers": {"median_free_path_nm": 5.7, "median_speed_km_per_s": 2.6, "median_lifetime_ps": 2.1, "percent_of_heat_capacity_that_carries_half_the_heat": 0.88}, "frequency_below_which_heat_is_carried_cm-1": {"50%": 52, "90%": 241}, "percent_of_heat_by_frequency_cm-1": {"0 to 50": 47, "50 to 100": 28, "100 to 150": 11, "150 to 200": 3, "200 to 250": 3, "250 to 300": 2, "300 to 350": 0, "350 to 400": 0, "400 to 450": 1, "450 to 500": 1, "over 500": 5}, "percent_of_heat_by_branch": {"1": 20, "2": 27, "3": 23, "4": 3, "5": 2, "6": 2, "7 to 39": 23}, "modes_that_carry_the_most_heat": [{"branch": 3, "at": "q = (1/5, 0, 0)", "equivalent_wavevectors": 2, "frequency_cm-1": 32, "speed_km_per_s": 5.3, "lifetime_ps": 12, "percent_of_heat": 3.8}, {"branch": 1, "at": "q = (1/5, 0, 0)", "equivalent_wavevectors": 2, "frequency_cm-1": 16, "speed_km_per_s": 2.7, "lifetime_ps": 33, "percent_of_heat": 2.7}, {"branch": 2, "at": "q = (0, 0, 1/7)", "equivalent_wavevectors": 2, "frequency_cm-1": 20, "speed_km_per_s": 2.7, "lifetime_ps": 23, "percent_of_heat": 2.6}, {"branch": 2, "at": "q = (1/5, 1/9, 0)", "equivalent_wavevectors": 4, "frequency_cm-1": 27, "speed_km_per_s": 3.0, "lifetime_ps": 11, "percent_of_heat": 2.2}, {"branch": 3, "at": "q = (0, 1/9, 0)", "equivalent_wavevectors": 2, "frequency_cm-1": 40, "speed_km_per_s": 5.3, "lifetime_ps": 5.1, "percent_of_heat": 2.2}, {"branch": 3, "at": "q = (1/5, 1/9, 0)", "equivalent_wavevectors": 4, "frequency_cm-1": 50, "speed_km_per_s": 5.1, "lifetime_ps": 3.3, "percent_of_heat": 2.1}, {"branch": 3, "at": "q = (1/5, 0, −1/7)", "equivalent_wavevectors": 2, "frequency_cm-1": 45, "speed_km_per_s": 4.9, "lifetime_ps": 4.6, "percent_of_heat": 1.6}, {"branch": 2, "at": "q = (1/5, 0, 0)", "equivalent_wavevectors": 2, "frequency_cm-1": 17, "speed_km_per_s": 2.8, "lifetime_ps": 17, "percent_of_heat": 1.6}], "heat_capacity_weighted_anharmonic_linewidth_percent_of_frequency": 7.1, "that_linewidth_without_four_phonon_scattering_percent": 4.6, "cubic_forces_at_classical_thermal_displacements_percent_of_harmonic": 21, "four_phonon_percent_of_heat_carrying_phonons_scattering": 23, "tunnelling_percent_of_conductivity": 31}, "ground_state": {"method": "r²SCAN", "program": "dft", "energy_above_hull_meV_per_atom": 4, "magnetic_order": "antiferromagnetic"}, "notes_on_the_results": {"notes": ["The direction of the lowest principal value lies 4° from c.", "The forces are those of the antiferromagnetic state that was calculated, at 0 K. Its spins then have less symmetry than the crystal, so the fit averages the force constants over their domains, and misses the harmonic forces by 0.8%. Heat that the spins carry is left out, and so is their scattering of phonons. That scattering would lower the lattice's part, above all where the spins are disordered. In our test at 300 K, MnF₂, MnO and MnTe, and NiO and Fe₂O₃ with a U, came out at 0.7 to 1.4 times their measured conductivities, but Cr₂O₃ at 3.4 times.", "The conductivity would be 26% higher without four-phonon scattering, and unchanged in the relaxation-time approximation.", "Our own correction for the longest sound waves, which phono3py's mesh samples poorly, gives 9% of the conductivity.", "The grains' walls are taken to scatter every phonon. The conductivity in grains includes 0.39 W/(m K) of tunnelling, which was calculated again with the walls' scattering added to the modes' widths. The values by axis within one grain include tunnelling.", "Tunnelling isn't calculated again for the mean values without four-phonon scattering and with one isotope of each element, but is held at 0.39 W/(m K).", "By the fitted force constants, the lowest optical mode at Γ is 83 cm⁻¹, moving the atoms mostly along b, with 84% of its kinetic energy on Sr and 11% on O; and the lowest mode of the waves that double the cell, at q = (0, 0, 1/2), is 42 cm⁻¹, moving the atoms mostly along b, with 49% of its kinetic energy on Sr, 21% on Ag and 21% on O (17% on O3). A mode can be low because its atoms are heavy, so these shares needn't show which atom is held most loosely.", "At 600 K its phonons are strongly damped. Heat then also shifts their frequencies, which is left out, and can change the value by a third or more.", "A separate calculation of its harmonic spectrum, by frozen waves, found no imaginary mode at its own wavevectors.", "The remaining notes are on the crystal's structure and ground state.", "Without a U, the gap in r²SCAN of a compound with moments on an open d shell can be several times too narrow."]}, "run_times": {"this_property": ["Drawing of randomly displaced supercells: 3 s on 4 vCPUs (AMD EPYC).", "r²SCAN single point, 58 runs (spin-polarised): from 21 s (104 atoms, 4 k-points) to 1.9 min (130 atoms, 12 k-points) on 16 vCPUs, summing to 45 min.", "PBEsol+U single point, 4 runs (26 atoms, spin-polarised): from 12 s (32 k-points) to 26 s (128 k-points) on 16 vCPUs, summing to 74 s.", "PBEsol+U search for the lowest filling of the orbitals (26 atoms, 8 k-points, spin-polarised, light settings): 17 s on 4 vCPUs (AMD EPYC).", "PBEsol+U relaxation (26 atoms, 60 k-points, spin-polarised, 6 steps): 28 s on 16 vCPUs (AMD EPYC).", "PBEsol+U single point with band energies, 3 runs (26 atoms, 108 k-points, spin-polarised): from 27 s (bands at 15 k-points) to 54 s (bands at 224 k-points) on 16 vCPUs (AMD EPYC), summing to 2.0 min.", "PBEsol+U DFPT permittivity and Born charges with their ground state (26 atoms, 75 k-points, further k-points of its own for the field's response, spin-polarised): 2.6 min on 16 vCPUs (AMD EPYC).", "phono3py and FourPhonon, phonon Boltzmann transport with three-phonon scattering and randomly sampled four-phonon processes, after a fit of force constants to given forces (13 atoms, 630 three-phonon q-points): 7.3 min on 16 vCPUs (AMD EPYC).", "Together these used 16 vCPU-hours."]}}